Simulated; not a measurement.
{"step": "CH3OH* → CH3* + OH*", "covered_by": "PhEt*, 3 in the cell, or 1.8 a nm²", "abbreviations": {"PhEt": "ethylbenzene, C8H10"}, "face": "Ru(10-15)", "about": "Part of a network of reactions for the thermal atomic layer deposition of Ru on itself. The slab was cut from the crystal at rev-vdW-DF2's lattice (a = 2.711, c = 4.276 Å), and is 7.2 Å thick, with its lowest 50% of atoms held. It has narrow (0001) terraces, between steps of both close-packed sorts. In rev-vdW-DF2's tests of this slab with Cl, CO and an adatom, a finer k-mesh than the energies' moved an energy of adsorption by up to 0.01 eV (0.6%), a wider cell (where the site was the same) by 0.01 eV (0.6%), and more held layers by 0.13 eV (7.0%), where the percentages are of those energies' mean size.", "method": "Plane-wave PAW DFT in our DFT code. rev-vdW-DF2 made the structures and vibrations, from starts that learned potentials proposed, and r²SCAN+rVV10, optB88-vdW and RPBE are single points on those structures. optB88-vdW is close kin to rev-vdW-DF2, so their agreement shows little. RPBE has no dispersion, so it binds large fragments too weakly, to the slab and to each other. A star marks what is adsorbed. Energies are electronic, with no zero-point energy unless they say so. PET-MAD ran with D3 dispersion. The slab is Ru100, with its lowest 50 atoms held, in a cell of 1.69 nm² by 25 Å, with a dipole correction. Its k-mesh is 2×2 shifted for structures and 2×2 shifted for energies, which are extrapolated from a Gaussian smearing of 0.2 eV. Each energy had a search for lower electronic states. rev-vdW-DF2's also tested for a magnet, and the other methods have spin only where it found one. In a bond or a structure the slab's atoms are marked (s) and the layer's (l), and z is from the slab's highest atom under the layer alone. Atoms count as bonded within 1.22 times the sum of their covalent radii plus 0.1 Å, and hollows of different stacking aren't told apart. Wavenumbers are with the slab held still, so by the reduced mass the stretch of a bond to one of its atoms is too low, by up to about half where that atom is much the lighter. The layer is held still too, so the stretch of a heavy atom's bond to one of its light atoms can be several times too low. The layer's copies are spectators, and whatever the equation names is added to them. Every structure has that same count, which stay whole on the slab but are arranged anew, and its energy is taken against the layer alone, as its own search arranged it, which needn't be the lowest way. What is added can squeeze the spectators into the rest of a small cell, which can cost more than on a wide face at this coverage. Only a metal atom that is added, bare or in a complex, may bond to spectators, and not if one of its ligands is their like. Any other bond to one counts as another species, and so as another step. Whether such a layer would form, or last at a process's temperature, isn't tested here. Each reactant and product is at its lowest found, in a cell of its own with the whole layer.", "the_layer_alone_in_rev-vdW-DF2": {"copies_by_their_bonds": {"C to 1 Ru (×6)": 2, "C to 1 Ru (×5)": 1}}, "search": "The learned potential PET-MAD began 18 scans and 40 guesses with the bonds half made, tried tops in 112 further arrangements of the spectators, and refined the lowest. DFT tried 3 of its lowest paths, and a lower one may exist. Moves between sites, of the spectators too, are taken to be faster than the step.", "known_errors": ["Against 15 barriers of small molecules on Ru, Rh, Ir and NiAl, derived from measurements (three are those of functionals that match molecular beams, one of them RPBE), the mean absolute error was 0.41 eV (46% of the mean size) in rev-vdW-DF2, 0.50 (55%) in r²SCAN+rVV10, 0.35 (39%) in optB88-vdW and 0.16 (18%) in RPBE. On average rev-vdW-DF2 put the 7 from the gas 0.56 eV (77%) too low, the 5 splittings on the surface 0.29 eV (31%) too low and the 3 recombinations 0.28 eV (22%) too high. In rev-vdW-DF2, 29 differences between them of over 0.2 eV (0.87 on average) were 58% off, and 86% had the right sign. So rev-vdW-DF2 missed our pass mark (0.2 eV and 25%, with differences under 50% off and 85% right in sign). RPBE met it. Trends between faces are barely tested. No measured case had a halogen, a precursor or a large ligand, or was on Mo or a silicide.", "That check is of clean faces. Among spectators only two values were checked, water's binding among O on Ru and CO's barrier to burning among O on Rh (with 0.44 of a layer, against the measured 0.5), and the mean absolute error was 0.18 eV (20% of the mean size) in rev-vdW-DF2, 0.33 (37%) in r²SCAN+rVV10, 0.18 (21%) in optB88-vdW and 0.27 (30%) in RPBE. These are too few for a pass.", "A lower arrangement may exist. A fragment that is no step's reactant has seldom had such a start.", "Of 161 random states and tops on covered faces, a search twice as long from another seed found one lower by over 0.1 eV for 29 (18%), by 1.12 eV at most, and only a higher one for 25. It found one for 1 of the 2 that had none.", "In 14 random cases with no spin in the narrower cells, VASP's r²SCAN+rVV10 gave the saddles' heights over their two ends within 0.008 eV of this program's on average (1.0% of their mean size), and 0.04 eV at worst."], "outcome": "On the lowest proposed path DFT couldn't converge this step's saddle, so the barrier is only an estimate, which may be too high or too low. The top is no stationary point: DFT relaxed it with its reacting coordinates held where PET-MAD's path was highest, and with springs on any other bond within the adsorbate that was about to part. ", "top_above_the_reactants_eV": {"clean": {"rev-vdW-DF2": 1.18, "r²SCAN+rVV10": 1.24, "optB88-vdW": 1.22, "RPBE": 1.31}}, "top_above_the_free_molecule_eV": {"clean": {"rev-vdW-DF2": 0.16, "r²SCAN+rVV10": 0.04, "optB88-vdW": 0.18, "RPBE": 0.9}}, "top_above_the_products_eV": {"clean": {"rev-vdW-DF2": 2.53, "r²SCAN+rVV10": 2.73, "optB88-vdW": 2.53, "RPBE": 2.58}}, "reaction_energy_eV": {"covered": {"rev-vdW-DF2": -1.35, "r²SCAN+rVV10": -1.54, "optB88-vdW": -1.24, "RPBE": -1.18, "range": "0.36 eV, 27% of their mean size (0.30 eV without RPBE)", "signs": "agree"}, "clean": {"rev-vdW-DF2": -1.35, "r²SCAN+rVV10": -1.49, "optB88-vdW": -1.31, "RPBE": -1.27}}, "in_rev-vdW-DF2": {"apart": {"CH3OH*": "O to 1 Ru", "CH3*": "C to 3 Ru", "OH*": "O to 2 Ru"}, "at_the_top": {"bonds_to_the_slab_Å": {"O5–Ru(s)": [2.17, 2.18]}, "own_bonds_Å": {"C1–H2": 1.09, "C1–H3": 1.09, "C1–H4": 1.09, "O5–H6": 0.98}, "bader_charge_e": -0.31, "bader_charges_e": {"C1": -0.01, "H2": 0.04, "H3": 0.06, "H4": 0.04, "O5": -0.98, "H6": 0.54}, "work_function_eV": {"the_layer_alone": 3.6, "with_it": 3.51}, "wavenumbers_cm-1": "517i 80 91 117 184 210 323 506 558 724 760 954 1360 1375 2984 3125 3176 3471", "to_the_nearest_spectators_Å": ["H2–H(l) 2.16", "H2–H(l) 2.22", "H3–C(l) 3.09"]}}, "notes": ["Some of the clean face's values are from a cell of another width.", "In RPBE the reactant lies above the free molecule at this structure, so barriers and rates from that state mean little there."], "run_times": ["a search for a fragment's layers with the learned potential PET-MAD (190 atoms): 4,506 s on 16 vCPUs (AMD EPYC).", "anneals by molecular dynamics, and relaxations with a learned potential, and not DFT (154 atoms): 36 s on one shared H100.", "relaxations with a learned potential, and not DFT (154 atoms): 2 s on one shared H100.", "rev-vdW-DF2 relaxation of a slab in our DFT code, 4 runs (154 atoms): 622 to 1,296 s each on 16 vCPUs (AMD EPYC).", "rev-vdW-DF2 single point on a slab in our DFT code, with a search for lower electronic states, 4 runs (154 to 160 atoms): 62 to 1,737 s each on 16 vCPUs (AMD EPYC, Intel Xeon).", "a search for a fragment's poses with the learned potential PET-MAD (106 atoms): 294 s on 16 vCPUs (Intel Xeon).", "a search for a step's saddles with the learned potential PET-MAD, 2 runs (106 to 160 atoms): 3,704 to 4,592 s each on 16 vCPUs (Intel Xeon).", "a search for a fragment's poses among spectators with the learned potential PET-MAD (160 atoms): 1,007 s on 16 vCPUs (AMD EPYC).", "rev-vdW-DF2 search for a saddle and its ends in our DFT code, with the learned potential PET-MAD choosing the steps (160 atoms): 20,702 s on 16 vCPUs (Intel Xeon).", "r²SCAN+rVV10 single point on a slab in our DFT code, with a search for lower electronic states, 2 runs (154 to 160 atoms): 461 to 585 s each on 16 vCPUs (AMD EPYC, Intel Xeon).", "optB88-vdW single point on a slab in our DFT code, with a search for lower electronic states, 2 runs (154 to 160 atoms): 121 to 122 s each on 16 vCPUs (AMD EPYC, Intel Xeon).", "RPBE single point on a slab in our DFT code, with a search for lower electronic states, 2 runs (154 to 160 atoms): 93 to 196 s each on 16 vCPUs (Intel Xeon).", "rev-vdW-DF2 force constants of an adsorbate by finite differences in our DFT code (160 atoms): 1,776 s on 16 vCPUs (Intel Xeon)."]}